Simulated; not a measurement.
{"formula": "Sc2NiIr3Si4", "space_group": "P-4m2", "property": "Mössbauer parameters", "of": {"nucleus": "193Ir"}, "method": {"name": "r²SCAN", "program": "dft", "known_error": "These runs use's own PAW data, which differ from the ground state's."}, "notes": ["Spin–orbit coupling is left out, which can move the gradients at and beside Ir. In our tests it moved some heavy elements' by next to nothing, and Bi's in Bi₂Se₃ by over half."], "structure": {"cell": {"a": 3.875, "c": 10.192}, "sites": [["Sc", "2g", 0, 0.5, 0.2442], ["Ni", "1a", 0, 0, 0], ["Ir", "1b", 0.5, 0.5, 0], ["Ir", "2g", 0, 0.5, 0.638], ["Si", "1c", 0.5, 0.5, 0.5], ["Si", "1d", 0, 0, 0.5], ["Si", "2g", 0, 0.5, 0.867]], "relaxed_in": "r²SCAN", "starting_structure": "a calculated one from the Alexandria database"}, "values": {"sites": {"Ir1": {"isomer_shift_mm_per_s": 0.49, "quadrupole_splitting_mm_per_s": -0.27, "Vzz_1e21_V_per_m2": -1.73, "asymmetry": 0, "Vzz_axis": "along c"}, "Ir2": {"isomer_shift_mm_per_s": 1.46, "quadrupole_splitting_mm_per_s": -1.26, "Vzz_1e21_V_per_m2": -7.92, "asymmetry": 0.42, "Vzz_axis": "along c (towards a neighbouring Si)"}}, "mean_isomer_shift_mm_per_s": 1.14}, "ground_state": {"method": "r²SCAN", "program": "dft", "energy_above_hull_meV_per_atom": 46, "magnetic_order": "none"}, "notes_on_the_results": {"notes": ["The parameters are for atoms at rest. Velocities are for the γ ray of 73 keV. The splitting has the sign of eQVzz, for the ground level's tabulated quadrupole moment Q of +751 mb (Stone, IAEA, INDC(NDS)-0833, 2021). A site's number counts its element's sites in the structure's order.", "By Löwdin's projections in the DFT code, Ir1's d orbitals hold 8.14 electrons, and dxy + dx²−y² − (dxz + dyz)/2 − dz² is −0.05, with z along the axis of Vzz; Ir2's d orbitals hold 8.20 electrons, and dxy + dx²−y² − (dxz + dyz)/2 − dz² is +0.04, with z along the axis of Vzz. These counts move charge from anions to cations, so they compare only between sites with like neighbours, and to about 0.03 electron. A positive imbalance makes Vzz more positive, but uneven p orbitals, which aren't counted, often outweigh it.", "The isomer shift is against Ir metal, from the density at the nucleus by a straight line that is fitted to the measured shifts of 7 sites. So few sites make the known error itself unsure, and five of them are complex ions, which we calculated in salts of our own choice."]}, "run_times": {"this_property": ["r²SCAN single point with electric field gradients (10 atoms, 2,560 k-points): 2.5 min on 4 vCPUs (Intel Xeon).", "r²SCAN single point with electric field gradients on a coarser k-mesh as a check (10 atoms, 1,280 k-points): 87 s on 4 vCPUs (Intel Xeon).", "r²SCAN single point (10 atoms, 588 k-points): 37 s on 4 vCPUs (AMD EPYC).", "Together these used 18 vCPU-minutes."]}}